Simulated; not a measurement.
{"property": "how strain changes a point defect's energies", "host": "bcc Ta", "formula": "Ta", "defect": "Mo on a site of Ta", "symbol": "Mo_Ta", "method": "Plane-wave PAW DFT, in a supercell of 128 sites with 6×6×6 k-points, Methfessel–Paxton smearing of 0.2 eV and the defect's own symmetry, at 0 K and without vibrations, dispersion or spin–orbit coupling. It started on that site and was rattled and relaxed, and no other site was searched. PBEsol relaxed the atoms to 0.005 eV/Å without strain, and to 0.01 at each strain of the series. r²SCAN and RPBE each moved the atoms again, without strain. Each method has its own lattice and elastic constants, and its cutoff's middle is 390 eV in PBEsol, 450 eV in r²SCAN and 390 eV in RPBE. Each relaxed cell was searched for lower electronic states of that symmetry. A strained one starts from the unstrained structure and magnetic order, so another form may come lower under strain. Dipoles come from the stress less the perfect supercell's, averaged over the defect's own symmetry.", "known_error": "On about 4×4×4 k-points the main method (PBEsol, or RPBE in Fe, Co and Ni) missed 63 measured volumes of solutes and vacancies in elemental metals by just over 25% of their mean size on average, with every clear sign right, which narrowly fails a mark that was set beforehand. It was worst in iron and for both vacancies that were checked, whose contractions came out about twice the measured ones. No compound was checked. The series' departures from straight lines depend on the k-mesh, and are unsure.", "definitions": "Strain and stress are positive in tension. The conventional cell's a lies along x and its b in the plane of x and y, and tensors are listed as xx, yy, zz, yz, xz and xy. The elastic dipole is minus the formation energy's slope in the strain, with the atoms' chemical potentials fixed. The relaxation volume is that energy's slope in the pressure, where 1 Å³ is 6.24 meV/GPa. It's the crystal's change of volume at a fixed number of sites. An atom's listed neighbours are only its nearest, and may leave out bonds that are over about a tenth longer. Under biaxial strain the crystal is a film on the named plane with a free face, and under uniaxial stress a bar along the named direction with free sides, both by linear elasticity.", "notes": [], "host_crystal": {"space_group": "Im-3m", "a_b_c_Å": {"PBEsol": [3.281, 3.281, 3.281], "r²SCAN": [3.304, 3.304, 3.304], "RPBE": [3.339, 3.339, 3.339]}, "volume_per_atom_Å3": {"PBEsol": 17.65, "r²SCAN": 18.04, "RPBE": 18.61}, "bulk_modulus_GPa": {"PBEsol": 206, "r²SCAN": 201, "RPBE": 186}, "elastic_constants_in_PBEsol_GPa": {"C11": 286, "C12": 166, "C44": 77}}, "structure_in_PBEsol": {"point_group_within_0.04_Å": "m-3m", "in_words": "One Mo has 8 Ta at 2.79 Å, and lies on a site of Ta, which in the perfect crystal has 8 neighbours at a mean 2.84 Å.", "nearest_atoms_Å": ["Mo 0.00 0.00 0.00", "Ta 1.61 1.61 -1.61", "Ta -1.61 -1.61 1.61", "Ta -1.61 -1.61 -1.61", "Ta -1.61 1.61 -1.61", "Ta 1.61 1.61 1.61", "Ta 1.61 -1.61 -1.61", "Ta 1.61 -1.61 1.61", "Ta -1.61 1.61 1.61"]}, "Bader_charges_and_volumes_in_PBEsol": "Mo -0.55 e and 18.0 Å³", "elastic_dipole_eV": {"PBEsol": [-3.4, -3.4, -3.4, 0.0, 0.0, 0.0], "r²SCAN": [-3.4, -3.4, -3.4, 0.0, 0.0, 0.0], "RPBE": [-3.4, -3.4, -3.4, 0.0, 0.0, 0.0]}, "relaxation_volume_Å3": {"PBEsol": -2.7, "r²SCAN": -2.7, "RPBE": -3.0}, "slopes_of_the_formation_energy": {"meV_per_%_of_biaxial_strain": {"(1 1 0)": {"PBEsol": 33, "r²SCAN": 33, "RPBE": 34}}, "meV_per_%_of_strain_under_uniaxial_stress": {"[1 0 0]": {"PBEsol": 9, "r²SCAN": 9, "RPBE": 8}}}, "agreement_of_the_methods": "Each of the defect's volumes and slopes has 3 methods. Of the 3 that aren't close to zero, they agree on every sign, and their range is a median 7% of the largest size.", "series_in_PBEsol": {"hydrostatic_pressure": {"volume_change_%": [-1.5, 0.0, 1.5], "pressure_GPa": [3.18, 0.0, -3.0], "defect": {"change_in_formation_energy_meV": [-52, 0, 51], "mean_distance_from_Mo_to_its_8_nearest_Ta_Å": [2.776, 2.788, 2.802]}}, "biaxial_strain_on_(1 1 0)": {"strain_%": [-2.0, -1.0, 0.0, 1.0, 2.0], "stress_GPa": [-6.45, -3.11, 0.0, 2.81, 5.25], "volume_change_per_unit_strain": 0.96, "defect": {"change_in_formation_energy_meV": [-72, -35, 0, 31, 58], "mean_distance_from_Mo_to_its_8_nearest_Ta_Å": [2.773, 2.78, 2.788, 2.795, 2.804]}}, "uniaxial_stress_along_[1 0 0]": {"strain_%": [-1.0, 0.0, 1.0], "stress_GPa": [-1.66, 0.0, 1.61], "volume_change_per_unit_strain": 0.26, "defect": {"change_in_formation_energy_meV": [-8, 0, 10], "mean_distance_from_Mo_to_its_8_nearest_Ta_Å": [2.786, 2.788, 2.79]}}}, "run_times": ["PBEsol relaxation, in the DFT code (128 atoms): 69 s on 32 vCPUs (AMD EPYC).", "PBEsol relaxation and search for lower states of the perfect supercell, in the DFT code (128 atoms): 123 s on 32 vCPUs (AMD EPYC).", "PBEsol relaxation and search for lower states, in the DFT code (128 atoms): 814 s on 32 vCPUs (Intel Xeon).", "PBEsol relaxations and searches for lower states under strain of the perfect supercell, in the DFT code, 3 runs (128 atoms): 315 to 1,614 s each on 32 vCPUs (AMD EPYC).", "PBEsol relaxations and searches for lower states under strain, in the DFT code, 3 runs (128 atoms): 1,039 to 2,816 s each on 32 vCPUs (AMD EPYC, Intel Xeon).", "r²SCAN relaxation and search for lower states of the perfect supercell, in the DFT code (128 atoms): 304 s on 32 vCPUs (AMD EPYC).", "r²SCAN relaxation and search for lower states, in the DFT code (128 atoms): 1,251 s on 32 vCPUs (Intel Xeon).", "RPBE relaxation and search for lower states of the perfect supercell, in the DFT code (128 atoms): 116 s on 32 vCPUs (AMD EPYC).", "RPBE relaxation and search for lower states, in the DFT code (128 atoms): 1,914 s on 32 vCPUs (Intel Xeon)."]}